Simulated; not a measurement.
{"reaction": "SeH(OiPr) → SeH(OH) + propene", "what": "Loss of an alkene from OiPr in hydrido(isopropoxo)selenium, in the gas", "ligands": {"OiPr": "isopropoxo", "OH": "hydroxo"}, "about": "Each species is calculated as one uncharged molecule in vacuum, in its lowest form found, whatever its form in a real solid, liquid or vapour. Molecules are chosen to fill series, and some have never been made.", "series": ["Loss of an alkene from OiPr in MH(OiPr), in the gas", "Loss of an alkene from X in SeHX, in the gas"], "method": {"program": "Our DFT code, in Gaussian basis sets, with all electrons and scalar relativity (X2C).", "structures": "Shapes, conformers and spins were searched with the learned potential OrbMol-v2. The lowest few of each spin were then relaxed in PBE0-D3(BJ), which also gave the harmonic vibrations. That used x2c-TZVPPall on C and H, and the energies' basis on other atoms.", "energies": "Single points on those structures, each with a search for lower electronic states, in x2c-TZVPPall (quadruple zeta from K on) with added diffuse functions, and with no counterpoise correction. Open shells are unrestricted, and so is a singlet where that lowers it. Each species has the spin that is lowest in ωB97M-V, which is the main method. ωB97M(2) is a double hybrid.", "CCSD(T)": "On restricted Hartree–Fock orbitals, in x2c-TZVPPall, plus MP2's change on going to x2c-QZVPPall with added diffuse functions. Hf to Hg instead have cc-pwCVTZ-PP and cc-pwCVQZ-PP, with core potentials. The valence is correlated, with any shells just under it, and the rest is frozen. It isn't extrapolated to a complete basis.", "ωB97M-V in PySCF": "A repeat in a second code, PySCF, on the same structures, in def2-TZVPPD, which has core potentials beyond Kr and otherwise no relativity.", "thermal_terms": "An ideal gas at 1 bar, of rigid rotors with PBE0-D3(BJ)'s unscaled harmonic vibrations. The entropy of modes under about 100 cm⁻¹ is damped by Grimme's formula. Only one conformer counts, so entropies and free energies of floppy molecules are rough. All the methods share these terms, and the spin–orbit shift.", "charges_and_bond_orders": "Intrinsic charges and spin populations come from our DFT code's own form of intrinsic atomic orbitals, and bond orders are Wiberg–Mayer indices in similar orbitals.", "spin_orbit_coupling": "Only degenerate radicals' first-order lowering is counted, from their PBE0 orbitals, or for a free atom from our DFT code's built-in PBE atom."}, "check_against_measurements": "This kind of step is unchecked, as the check had no such case. On 16 measured enthalpies of reductive elimination (of H2, CH4, SiH4 or a halogen, mostly from groups 13 and 14), ωB97M-V is off by a mean of 11 kJ/mol (3.7%), and passes the marks that were set beforehand.", "check_of_the_search": "Of 139 random reactions that were searched again, with 2.5 times the effort and other random starts, 0 of 263 species and 2 of 32 saddles came out over 4 kJ/mol lower. The largest fall in a barrier was 41 kJ/mol (13%). The reaction enthalpies moved by a mean of 0.1 kJ/mol (0.04%). That leaves out 1 whose repeat hadn't ended.", "products_less_reactants": {"enthalpy_at_298_K_kJ_per_mol": {"ωB97M-V": 71.5, "PBE0-D3(BJ)": 80.1, "r²SCAN-D4": 77.3, "ωB97M(2)": 75.8, "CCSD(T)": 70.9, "ωB97M-V in PySCF": 72.7}, "agreement": "The 6 values agree on its sign. They span 9 kJ/mol, or 13% of ωB97M-V's.", "its_parts_kJ_per_mol": {"ωB97M-V electronic energy": 80.7, "spin–orbit shift": 0.0, "PBE0-D3(BJ) zero-point energy": -12.5, "heating to 298 K": 3.3}, "PBE0-D3(BJ)_entropy_at_298_K_J_per_mol_K": 173, "ωB97M-V_Gibbs_energy_at_1_bar_kJ_per_mol": {"298 K": 20, "500 K": -16, "700 K": -51}, "D3(BJ)_dispersion's_part_of_PBE0's_value_kJ_per_mol": 9.6}, "barrier": {"path": "One step, in the reactant's spin, in which a hydrogen moves from the alkyl group's second carbon to the ligand's donor atom, whose bond to that group breaks. No other mechanism was searched, and one may be faster.", "search": "It's the lowest found in 24 tries with the learned potential OrbMol-v2, refined in PBE0-D3(BJ). Only the potential's own saddle, which lies close by, was followed downhill to both sides.", "check_against_measurements": "This kind of step is unchecked, as the check had no such case. A check on 9 measured activation energies (of β-hydride elimination from alkyls of B, Al and Ga, and of the decay of SiH4, Si2H6 and GeH4) missed its marks, as only 5 gave a saddle in PBE0. With ωB97M-V added for such saddles, 9 of the same cases give one, and ωB97M-V is off by a mean of 10 kJ/mol (6.3%), and most on Si2H6, whose saddle lies under its products. Its changes between like molecules are 83% off, and too few are clear for a verdict.", "from_the_separate_reactants_to_the_saddle_without_tunnelling": {"enthalpy_at_298_K_kJ_per_mol": {"ωB97M-V": 237.9, "PBE0-D3(BJ)": 222.5, "r²SCAN-D4": 201.3, "ωB97M(2)": 237.9, "CCSD(T)": 238.0, "ωB97M-V in PySCF": 238.0}, "agreement": "The 6 values agree on its sign. They span 37 kJ/mol, or 15% of ωB97M-V's.", "its_parts_kJ_per_mol": {"ωB97M-V electronic energy": 259.0, "spin–orbit shift": 0.0, "PBE0-D3(BJ) zero-point energy": -22.0, "heating to 298 K": 1.0}, "PBE0-D3(BJ)_entropy_at_298_K_J_per_mol_K": 9, "ωB97M-V_Gibbs_energy_at_1_bar_kJ_per_mol": {"298 K": 235, "500 K": 234, "700 K": 232}, "D3(BJ)_dispersion's_part_of_PBE0's_value_kJ_per_mol": 0.7}, "saddle_in_PBE0-D3(BJ)": {"imaginary_wavenumber_cm⁻¹": 1458, "breaking": [{"bond": "C–H", "length_Å": 1.333, "order": 0.44}, {"bond": "O–C", "length_Å": 2.038, "order": 0.38}], "forming": [{"bond": "O–H", "length_Å": 1.288, "order": 0.38}], "moving_hydrogen's_intrinsic_charge_e": 0.32, "centre's_intrinsic_charge_e": 0.25, "atoms_Å": "Se 0.000 0.000 0.000; H -0.303 1.438 -0.162; C -0.942 -0.816 -3.928; C 0.387 -0.506 -3.605; C 0.965 0.849 -3.730; O -0.281 -0.502 -1.680; H -1.186 -1.842 -4.180; H -1.540 -0.049 -4.408; H -1.144 -0.700 -2.616; H 1.083 -1.318 -3.430; H 1.690 1.049 -2.941; H 0.189 1.614 -3.713; H 1.492 0.922 -4.689"}}, "rates": {"method": "Transition-state theory for this one path, with no tunnelling or recrossing. It's capped where the step or its reverse would outrun the collisions of hard spheres 5 Å across. It's the forward rate alone, in the high-pressure limit, so a small molecule at a reactor's pressure can be far slower, and a surface far faster. The rates aren't checked against measurements, and an error of 10 kJ/mol changes one 8-fold at 300 °C. The methods share their entropies, whose error can be tenfold too, and isn't in the spread.", "200 °C": {"log10_of_the_rate_per_s": {"ωB97M-V": -12.8, "PBE0-D3(BJ)": -11.1, "r²SCAN-D4": -8.8, "ωB97M(2)": -12.8, "CCSD(T)": -12.9}, "spread_across_methods_in_powers_of_ten": 4.1, "in_ωB97M-V": {"set_by": "the saddle", "ΔH_kJ_per_mol": 239, "log10_of_the_prefactor_of_exp(−ΔH/RT)_per_s": 13.5}}, "300 °C": {"log10_of_the_rate_per_s": {"ωB97M-V": -8.2, "PBE0-D3(BJ)": -6.8, "r²SCAN-D4": -4.8, "ωB97M(2)": -8.2, "CCSD(T)": -8.2}, "spread_across_methods_in_powers_of_ten": 3.3, "in_ωB97M-V": {"set_by": "the saddle", "ΔH_kJ_per_mol": 239, "log10_of_the_prefactor_of_exp(−ΔH/RT)_per_s": 13.6}}, "400 °C": {"log10_of_the_rate_per_s": {"ωB97M-V": -4.9, "PBE0-D3(BJ)": -3.7, "r²SCAN-D4": -2.0, "ωB97M(2)": -4.9, "CCSD(T)": -4.9}, "spread_across_methods_in_powers_of_ten": 2.8, "in_ωB97M-V": {"set_by": "the saddle", "ΔH_kJ_per_mol": 239, "log10_of_the_prefactor_of_exp(−ΔH/RT)_per_s": 13.7}}}, "species": [{"species": "SeH(OiPr)", "name": "hydrido(isopropoxo)selenium", "formula": "C3H8OSe", "spin": "singlet", "starts_relaxed": {"by the learned potential": 32, "by DFT, until clearly higher": 3}, "in_PBE0-D3(BJ)": {"bonds_to_the_centre": [{"ligand": "H", "count": 1, "distances_Å": {"Se–H": 1.477}, "bond_order": 0.96, "relaxed_force_constant_N_per_m": 324, "ligand's_intrinsic_charge_e": 0.05}, {"ligand": "OiPr", "count": 1, "distances_Å": {"Se–O": 1.79}, "bond_order": 0.89, "relaxed_force_constant_N_per_m": 348, "ligand's_intrinsic_charge_e": -0.32}], "angles_degrees": {"H–Se–O": [98]}, "centre's_charge_e": {"intrinsic": 0.27, "Bader": 0.58}, "dipole_moment_D": 1.5, "highest_filled_level_eV": -6.7, "orbital_gap_eV": 5.65, "zero_point_energy_kJ_per_mol": 277.7, "entropy_at_298_K_J_per_mol_K": 354, "strongest_harmonic_infrared_bands_[cm⁻¹,km/mol]": [[963, 47], [1144, 68], [1401, 47], [2359, 30], [3133, 54]], "atoms_Å": "Se 0.000 0.000 0.000; H 0.312 1.369 0.458; C -2.947 0.618 -2.648; C -1.545 0.820 -2.118; C -1.100 2.263 -2.190; O -1.581 0.355 -0.761; H -3.240 -0.429 -2.573; H -3.002 0.923 -3.694; H -3.658 1.218 -2.076; H -0.844 0.193 -2.682; H -0.088 2.382 -1.798; H -1.777 2.897 -1.614; H -1.097 2.609 -3.225"}}, {"species": "SeH(OH)", "name": "hydrido(hydroxo)selenium", "formula": "H2OSe", "spin": "singlet", "starts_relaxed": {"by the learned potential": 24, "by DFT, until clearly higher": 3}, "in_PBE0-D3(BJ)": {"bonds_to_the_centre": [{"ligand": "H", "count": 1, "distances_Å": {"Se–H": 1.475}, "bond_order": 0.96, "relaxed_force_constant_N_per_m": 328, "ligand's_intrinsic_charge_e": 0.06}, {"ligand": "OH", "count": 1, "distances_Å": {"Se–O": 1.8}, "bond_order": 0.9, "relaxed_force_constant_N_per_m": 358, "ligand's_intrinsic_charge_e": -0.33}], "angles_degrees": {"H–Se–O": [97]}, "centre's_charge_e": {"intrinsic": 0.27, "Bader": 0.58}, "dipole_moment_D": 1.47, "highest_filled_level_eV": -6.9, "orbital_gap_eV": 5.49, "zero_point_energy_kJ_per_mol": 55.8, "entropy_at_298_K_J_per_mol_K": 263, "strongest_harmonic_infrared_bands_[cm⁻¹,km/mol]": [[427, 70], [670, 49], [1129, 46], [2370, 30], [3870, 91]], "atoms_Å": "Se 0.000 0.000 0.000; H -1.416 0.005 0.414; O 0.697 -0.308 1.631; H 0.853 0.552 2.030"}}, {"species": "propene", "name": "propene", "formula": "C3H6", "smiles": "C=CC", "spin": "singlet"}], "run_times": ["search over shapes, conformers and spins, with the learned potential OrbMol-v2, 3 runs (4 to 13 atoms): 18 to 34 s each on 4 vCPUs (AMD EPYC).", "PBE0-D3(BJ) relaxations and vibrations, in our DFT code, 3 runs (4 to 13 atoms): 12 to 191 s each on 4 vCPUs (AMD EPYC).", "single points in four functionals, with PBE0's charges and bond orders, in our DFT code, 4 runs (4 to 13 atoms): 27 to 125 s each on 4 vCPUs (AMD EPYC).", "CCSD(T) in a triple-zeta basis, and MP2 in a quadruple-zeta one, in our DFT code, 2 runs (13 atoms): 55 to 66 s each on 16 vCPUs (AMD EPYC).", "CCSD(T) in a triple-zeta basis, and MP2 in a quadruple-zeta one, in our DFT code (4 atoms): 9 s on 4 vCPUs (AMD EPYC).", "CCSD(T) in a triple-zeta basis, and MP2 in a quadruple-zeta one, in our DFT code (9 atoms): 7 s on 8 vCPUs (AMD EPYC).", "search for the saddle point, with the learned potential OrbMol-v2 (13 atoms): 249 s on 4 vCPUs (AMD EPYC).", "PBE0-D3(BJ) saddle search and vibrations, in our DFT code (13 atoms): 107 s on 4 vCPUs (AMD EPYC)."]}